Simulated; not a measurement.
{"formula": "C6H6BrN5", "space_group": "P2_1", "property": "refractive index and optical absorption", "method": {"name": "r²SCAN+rVV10 by independent particles, moved to HSE06's gap, without excitons, local fields, phonons or spin–orbit coupling", "program": "dft", "known_error": "In our tests on three crystals of molecules or rare-gas atoms the refractive index was 6 to 9% too high, partly because their relaxed cells are denser than the measured ones."}, "notes": ["Local fields, which are strong in a molecule or a molecular ion, would lower the index most along its bonds, and can halve the birefringence.", "The onsets rest on HSE06's gap, which is too narrow in such crystals, and leave out excitons, which lower a real edge and so take back much of that error, or reverse it. In our two tests, that gap lay 0.3 and 0.4 eV above the measured edge of absorption.", "Coordinates of k are in the reciprocal axes of the conventional cell.", "The remaining notes are on the crystal's structure and ground state.", "In a crystal of molecules, the gap in r²SCAN+rVV10 was typically 35 to 45% narrower than by G₀W₀ in our tests."], "caution": "Some of these results are doubtful; see the notes after them.", "structure": {"cell": {"a": 4.734, "b": 7.715, "c": 10.923, "beta": 90.15}, "sites": [["C", "2a", 0.0052, 0, 0.1911], ["C", "2a", 0.0761, 0.1618, 0.1476], ["C", "2a", 0.0927, 0.7643, 0.3422], ["C", "2a", 0.1494, 0.9353, 0.2931], ["C", "2a", 0.3581, 0.0361, 0.3493], ["C", "2a", 0.4181, 0.1973, 0.3026], ["H", "2a", 0.0245, 0.7193, 0.9317], ["H", "2a", 0.1572, 0.4266, 0.8563], ["H", "2a", 0.2579, 0.1609, 0.7656], ["H", "2a", 0.3314, 0.3751, 0.1668], ["H", "2a", 0.4718, 0.9889, 0.4285], ["H", "2a", 0.4247, 0.7834, 0.6584], ["N", "2a", 0.0862, 0.0082, 0.6314], ["N", "2a", 0.1097, 0.1546, 0.6947], ["N", "2a", 0.1255, 0.5291, 0.4434], ["N", "2a", 0.2406, 0.6866, 0.4299], ["N", "2a", 0.2774, 0.2544, 0.2038], ["Br", "2a", 0.4523, 0.6202, 0.0858]], "relaxed_in": "r²SCAN+rVV10", "starting_structure": "a measured one from the Crystallography Open Database"}, "values": {"refractive_index_at_long_wavelengths": 1.82, "electronic_permittivity": 3.31, "refractive_index_at_589_nm": 1.88, "refractive_index_at_589_nm_by_polarisation": {"at 41° from a": 1.67, "at 41° from c": 1.95, "along b": 2.01}, "birefringence_at_long_wavelengths": 0.308, "birefringence_at_589_nm": 0.346, "abbe_number": 17, "onset_of_direct_absorption_at_1_per_μm_eV": 3.4, "onset_above_band_gap_eV": 0.14, "onset_of_direct_absorption_at_10_per_μm_eV": 3.5, "direct_absorption_at_589_nm_per_μm": 0, "efficiency_of_an_ideal_solar_cell_0.5_μm_thick_by_direct_absorption_percent": 1.7}, "ground_state": {"method": "r²SCAN+rVV10", "program": "dft", "energy_above_hull_meV_per_atom": 274, "magnetic_order": "none"}, "notes_on_the_results": {"notes": ["Every transition is moved up by 0.79 eV, which makes the least direct gap 3.33 eV, as in HSE06. The band gap in HSE06 is 3.26 eV, and without phonons nothing is absorbed between the two.", "The transition across r²SCAN+rVV10's least direct gap, at the zone-boundary point k = (0.5, 0, −0.5), is weak: its Kane energy 2|p|²/m is 0.02 eV, as a mean over polarisations. The first transition at that point whose mean Kane energy is 1 eV or more lies 1.35 eV higher.", "The polarisations' onsets lie close together: their spread, from where one reaches 1 per μm to where all do, is 0.08 eV.", "Up to 10 eV, the mean ε₂, smoothed by 0.1 eV, has 5 peaks, of which the lowest in energy and the most prominent are 0.80 at 3.5 eV, 6.5 at 4.8 eV, 2.9 at 6.6 eV and 3.5 at 8.0 eV.", "Spin–orbit coupling, which is left out, narrows the band gap by 0.07 eV, and may move the onsets by as much."]}, "run_times": {"this_property": ["HSE06 single point with band energies (36 atoms, 30 k-points, bands at 6 k-points): 37 s on 16 vCPUs (AMD EPYC).", "r²SCAN+rVV10 single point with independent-particle optics (36 atoms, 54 k-points, 155 bands, k·p interpolation between the k-points): 38 s on 16 vCPUs (AMD EPYC).", "r²SCAN+rVV10 single point with independent-particle optics (36 atoms, 54 k-points, 1 k-point for the optics, 53 empty bands): 24 s on 16 vCPUs (AMD EPYC).", "Together these used 26 vCPU-minutes."]}}